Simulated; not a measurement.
{"formula": "MgZn2CrN4", "space_group": "Pmn2_1", "property": "elastic stiffness", "method": {"name": "r²SCAN, from the stresses under strains of about 1% with the atoms relaxed, at 0 K", "program": "dft", "known_error": "In our tests of r²SCAN on semiconductors and insulators without moments, the bulk modulus was typically 6% from the measured one (167 crystals), and the shear modulus 4%, mostly too high (57)."}, "notes": ["The constants are the independent ones, in Voigt's notation, with x along a and y in the plane of a and b.", "The first three moduli are a polycrystal's, as Hill's means of Reuss's and Voigt's bounds, and they give the sound speeds and the Debye temperature. The hydrostatic bulk modulus is a single crystal's, in the limit of zero pressure. The minimum conductivity is Cahill's estimate of what vibrations alone would carry in the same solid fully disordered, at high temperature, and isn't the crystal's.", "An elastically stable crystal can still have unstable vibrations.", "The remaining notes are on the crystal's structure and ground state.", "The gap in r²SCAN is typically 20 to 30% too narrow, by our tests."], "values": {"bulk_modulus_GPa": 157, "shear_modulus_GPa": 65.3, "young_modulus_GPa": 172, "poisson_ratio": 0.32, "elastically_stable": true, "elastic_constants_GPa": {"C11": 242, "C12": 124, "C13": 107, "C22": 245, "C23": 100, "C33": 267, "C44": 57.6, "C55": 64.7, "C66": 65.9}, "density_g_per_cm3": 4.74, "hydrostatic_bulk_modulus_GPa": 157, "bulk_modulus_bounds_GPa": [157, 157], "shear_modulus_bounds_GPa": [64.8, 65.8], "universal_anisotropy_index": 0.07, "bulk_over_shear_modulus": 2.41, "young_moduli_along_x_y_z_GPa": [166, 172, 208], "linear_compressibilities_along_x_y_z_per_TPa": [2.1, 2.17, 2.1], "longitudinal_sound_speed_km_per_s": 7.18, "transverse_sound_speed_km_per_s": 3.71, "mean_sound_speed_km_per_s": 4.15, "debye_temperature_K": 548, "minimum_lattice_thermal_conductivity_W_per_m_K": 1.6}, "structure": {"cell": {"a": 6.428, "b": 5.511, "c": 5.2}, "sites": [["Mg", "2a", 0, 0.1554, 0], ["Zn", "4b", 0.2466, 0.3306, 0.4927], ["Cr", "2a", 0, 0.8231, 0.4938], ["N", "2a", 0, 0.1247, 0.5963], ["N", "2a", 0, 0.8127, 0.1623], ["N", "4b", 0.223, 0.6769, 0.6069]], "relaxed_in": "r²SCAN", "starting_structure": "a calculated one from the Alexandria database"}, "ground_state": {"method": "r²SCAN", "program": "dft", "energy_above_hull_meV_per_atom": 0, "magnetic_order": "none"}, "run_times": {"this_property": ["r²SCAN relaxation in a fixed cell for the elastic constants, 7 runs (16 atoms, 96 k-points): from 12 s (2 steps) to 21 s (5 steps) on 16 vCPUs (AMD EPYC), summing to 2.0 min."]}}